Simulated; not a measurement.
{"formula": "Ca3Ni2Ga9", "space_group": "Immm", "property": "plasma frequency and Fermi velocity", "method": {"name": "r²SCAN", "program": "The DFT code and BoltzTraP2 26.3.1", "known_error": "In our tests on 28 metals, its plasma frequencies missed the measured ones by 13% in the median and were mostly too high, most of all in the magnets Fe and FeSn, at 1.7 and 2.6 times the measured."}, "notes": ["BoltzTraP2 interpolated the bands from 1031 irreducible k-points. The sums over the Fermi surface are at 300 K, without spin–orbit coupling. The plasma frequency is Drude's, unscreened. All electrons are taken to have one mean free path λ, which isn't calculated. Correlations that make electrons heavier are left out."], "structure": {"cell": {"a": 4.183, "b": 9.673, "c": 12.214}, "sites": [["Ca", "2a", 0, 0, 0], ["Ca", "4i", 0, 0, 0.3064], ["Ni", "4h", 0, 0.2011, 0.5], ["Ga", "2d", 0.5, 0, 0.5], ["Ga", "8l", 0, 0.283, 0.1269], ["Ga", "8l", 0, 0.3623, 0.3422]], "relaxed_in": "r²SCAN", "starting_structure": "a calculated one from the Alexandria database"}, "values": {"plasma_frequency_eV": 3.64, "rms_fermi_velocity_1e5_m_per_s": 5.1, "resistivity_times_mean_free_path_1e-16_ohm_m2": 20.4, "lowest_plasma_frequency_eV": 3.24, "highest_plasma_frequency_eV": 4.14, "resistivity_times_mean_free_path_along_best_axis_1e-16_ohm_m2": 16.7, "resistivity_times_mean_free_path_along_worst_axis_1e-16_ohm_m2": 24.0}, "ground_state": {"method": "r²SCAN", "program": "dft", "energy_above_hull_meV_per_atom": 60, "magnetic_order": "none"}, "notes_on_the_results": {"notes": ["The plasma frequency is 4.14 eV along a, 3.47 along b and 3.24 along c, with a root mean square of 3.64. On their own k-mesh, these sums have 0.34 states per eV and atom at the Fermi level.", "The resistivity times λ is 16.7 × 10⁻¹⁶ Ω m² along a, 22.0 along c and 24.0 along b, with a harmonic mean of 20.4."]}, "run_times": {"this_property": ["r²SCAN single point with band energies, 7 runs (14 atoms, 192 k-points): from 14 s (bands at 60 k-points) to 49 s (bands at 1,031 k-points) on 16 vCPUs (AMD EPYC), summing to 2.9 min.", "BoltzTraP2, band interpolation and Boltzmann transport, 4 runs (14 atoms, 8 bands): from 4 s (60 irreducible k-points) to 9 s (1,031 irreducible k-points) on 4 vCPUs (AMD EPYC), summing to 23 s.", "Together these used 47 vCPU-minutes."]}}